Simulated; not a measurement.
{"formula": "MnPt5", "space_group": "Cmmm", "property": "plasma frequency and Fermi velocity", "method": {"name": "r²SCAN", "program": "The DFT code and BoltzTraP2 26.3.1", "known_error": "In our tests on 28 metals, its plasma frequencies missed the measured ones by 13% in the median and were mostly too high, most of all in the magnets Fe and FeSn, at 1.7 and 2.6 times the measured."}, "notes": ["The sums over the Fermi surface are at 300 K, without spin–orbit coupling. The plasma frequency is Drude's, unscreened. All electrons are taken to have one mean free path λ, which isn't calculated. Correlations that make electrons heavier are left out.", "These are the figures of the magnetic order that is given, and can change much with that order.", "The remaining notes are on the crystal's structure and ground state.", "r²SCAN can give a metal moments that are too large, or that the real one lacks, and can choose the wrong order."], "caution": "Some of these results are doubtful; see the notes after them.", "values": {"plasma_frequency_eV": 5.37, "rms_fermi_velocity_1e5_m_per_s": 4.56, "resistivity_times_mean_free_path_1e-16_ohm_m2": 9.36, "lowest_plasma_frequency_eV": 4.56, "highest_plasma_frequency_eV": 5.96, "resistivity_times_mean_free_path_along_best_axis_1e-16_ohm_m2": 8.06, "resistivity_times_mean_free_path_along_worst_axis_1e-16_ohm_m2": 12.7, "spin_polarisation_of_current_percent": 21}, "structure": {"cell": {"a": 3.907, "b": 11.85, "c": 3.913}, "sites": [["Mn", "2a", 0, 0, 0], ["Pt", "2c", 0.5, 0, 0.5], ["Pt", "4i", 0, 0.3394, 0], ["Pt", "4j", 0, 0.1672, 0.5]], "relaxed_in": "r²SCAN", "starting_structure": "a calculated one from the Alexandria database"}, "ground_state": {"method": "r²SCAN", "program": "dft", "energy_above_hull_meV_per_atom": 0, "magnetic_order": "ferromagnetic"}, "notes_on_the_results": {"notes": ["The plasma frequency is 5.96 eV along a, 5.51 along c and 4.56 along b, with a root mean square of 5.37.", "The resistivity times λ is 8.06 × 10⁻¹⁶ Ω m² along a, 8.48 along c and 12.7 along b, with a harmonic mean of 9.36.", "The mean plasma frequency is 4.18 eV for the majority spin and 3.38 eV for the minority spin, which add in squares. In these sums the two spins have 0.50 and 0.30 states per eV and atom, with root-mean-square velocities of 4.49 and 4.68 × 10⁵ m/s. With one relaxation time, the current's spin polarisation is 21%, in favour of the majority spin.", "A check of the slopes at some points suggests that the interpolation makes the plasma frequency about 3% too low."]}, "run_times": {"this_property": ["r²SCAN single point with band energies, 47 runs (6 atoms, 1,080 k-points, spin-polarised): from 13 s (bands at 149 k-points) to 28 s (bands at 596 k-points) on 16 vCPUs, summing to 15 min.", "BoltzTraP2, band interpolation and Boltzmann transport, 4 runs (6 atoms, 16 bands): from 19 s (375 irreducible k-points) to 43 s (2,448 irreducible k-points) on 4 vCPUs (AMD EPYC), summing to 1.9 min.", "BoltzTraP2, band interpolation and Boltzmann transport, 2 runs (6 atoms, 16 bands): 2.2 min (6,562 irreducible k-points) and 17 min (13,782 irreducible k-points) on 32 vCPUs.", "Together these used 14 vCPU-hours."]}}